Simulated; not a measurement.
{"material": "amorphous SiO₂/largely crystalline HfO₂ with an oxide layer of 50% U and 50% Zr", "family": "dipole layers between amorphous silica and largely crystalline hafnia", "design": {"dopant": "U", "codopant": "Zr", "share": 50}, "added_cations_1e14_per_cm2": {"U": 3.63, "Zr": 3.63}, "method": "Learned potentials made this structure. NEP89 quenched the two films, and PET-MAD relaxed them, and then, with every mass set to 25 u, melted the middle of the stack at 5000 K, held it at 3200 K for 4.5 ps, cooled it to 1400 K in 9 ps and then to 100 K, and relaxed it. r²SCAN at 500 eV (PAW, Γ point, dipole correction) then relaxed it for up to 12 steps, towards 0.12 eV/Å. Atoms tagged 0 stayed where the potentials put them, and those tagged 2 moved as one body. The undoped stacks' and crystalline oxides' values were calculated beforehand in the DFT code, with the same PAW files. A threshold shift is the vacuum step of a blank, which is the same stack with a layer of HfO₂, less this stack's.", "check_against_measurements": "This method missed its check: for six elements, differences between mean shifts were 0.32 V off, where 0.25 was allowed and predicting no change gives 0.44. That supports a large change's direction, and not its size. The other quantities are unchecked. No measured shift was compared for U. No measured shift was compared for Zr.", "limits": "There is no silicon channel, gate metal or fixed charge, and the layer was put at the interface by hand. The potentials have no explicit long-range electrostatics. PET-MAD's energies favour large dipoles more than r²SCAN's do, so it probably exaggerates differences between layers. The slab's free faces can set its gap. The melt's height is fixed by an assumed volume for each oxide, which the added thickness mostly repeats.", "note": "This is one small glass. Its step scatters from glass to glass by 0.6 to 1.2 V, depending on the layer, so only the mean of many is a prediction. A state's shares are as the DFT code divides it among the atoms, and another division would give other shares.", "zero_of_the_shifts": "The blank only adds HfO₂ to HfO₂, which should shift nothing, yet its vacuum step lies 0.26 ± 0.05 V from that of the stack with no layer, for an unknown cause. So the zero of these shifts is unsure by about that much, and those from the blank were mostly more negative than the measured ones. This layer's mean shift is negative from the blank and positive from the stack with no layer, so the calculation doesn't show which way it moves a threshold.", "threshold_shift_of_all_cells_V": {"mean": -0.184, "standard_error": 0.067, "cells": 123, "mean_from_the_stack_with_no_layer": 0.084}, "r2SCAN": {"vacuum_step_hafnia_less_silica_eV": -1.173, "slab_gap_eV": 1.34, "highest_filled_state_shares": {"O": 0.95, "Si": 0.0, "Hf": 0.05, "U": 0.0, "Zr": 0.0}, "lowest_empty_state_shares": {"O": 0.09, "Si": 0.0, "Hf": 0.0, "U": 0.91, "Zr": 0.0}, "threshold_shift_V": -0.166, "largest_force_left_eV_per_angstrom": 0.561, "dopants": {"U": {"effective_coordination_number": 4.76, "oxygen_bond_angstrom": 2.019, "share_of_its_oxygens_on_Si": 0.19, "share_of_its_oxygens_on_Hf": 0.62}, "Zr": {"effective_coordination_number": 4.87, "oxygen_bond_angstrom": 2.055, "share_of_its_oxygens_on_Si": 0.4, "share_of_its_oxygens_on_Hf": 0.45}}, "Si_O_Si_bridges": 42, "oxygens_on_one_Si": 12, "O_O_bonds": 0}, "structure_from_the_learned_potentials": {"cell_angstrom": [10.5, 10.5, 30.0], "elements": "O Si O O O O Si O O O Si O O O Si O O Si O Si O Si O O O Si O Si Si O Si Si O O O O Si O O O O O Si O O O O O Si Si Si Si O O O O O O O O Si O O Si Si Si O O Si O Si O Hf O O O Hf Hf Hf O O O Hf Hf O O O Hf Hf O O Hf O O O O Hf O O Hf Hf Hf O O O O O O Hf O Hf O O O O O Hf O Hf Hf O Hf O Hf O O O O O O Hf O Hf O O O O O Hf Hf O O O O O O O O O U U Zr O O O O O O Zr U O Zr O O O O O Zr O O O U", "tags": "1010111101100101101110101000101111011100001000010010101001000001011011002222222111221221121211111221122211222111212121212121212122112212121112111111111111111111111111111111", "positions_angstrom": [[0.087, 3.745, 11.802], [9.276, 6.598, 8.787], [2.136, 9.414, 11.325], [2.996, 5.014, 5.07], [8.863, 1.651, 10.878], [9.471, 8.269, 15.099], [1.712, 3.964, 12.092], [0.43, 3.453, 15.566], [1.563, 6.036, 6.801], [8.75, 6.283, 10.28], [1.728, 9.386, 12.92], [9.256, 2.443, 7.355], [2.486, 1.594, 8.794], [10.217, 1.603, 13.121], [8.118, 1.306, 7.244], [6.385, 1.034, 11.122], [5.056, 3.279, 11.72], [5.619, 5.34, 8.341], [7.155, 3.374, 10.198], [3.509, 9.842, 10.554], [6.786, 2.329, 21.06], [3.418, 9.474, 7.324], [0.102, 9.383, 13.053], [8.483, 7.932, 8.269], [3.862, 0.832, 11.149], [4.455, 5.193, 5.773], [5.246, 6.572, 5.411], [1.819, 4.564, 6.137], [9.738, 9.715, 14.401], [4.248, 5.209, 7.431], [5.066, 1.633, 11.85], [7.925, 6.491, 11.66], [2.254, 2.948, 13.247], [8.891, 6.846, 12.887], [0.328, 7.123, 8.733], [4.714, 6.704, 12.769], [8.743, 6.954, 14.502], [2.38, 3.681, 10.608], [0.644, 3.569, 8.642], [4.739, 2.2, 7.487], [10.146, 8.079, 6.359], [4.772, 8.794, 6.748], [5.44, 8.027, 12.172], [6.522, 4.073, 7.822], [7.016, 1.912, 6.21], [3.622, 9.763, 8.927], [6.17, 6.789, 7.869], [4.559, 0.41, 15.751], [5.922, 2.996, 6.731], [5.887, 7.631, 6.495], [7.446, 1.8, 10.182], [8.675, 8.676, 6.843], [4.683, 7.651, 19.559], [8.685, 10.321, 6.892], [6.865, 7.699, 11.501], [0.257, 4.085, 6.034], [2.465, 3.141, 6.659], [5.596, 9.069, 13.431], [2.119, 8.528, 7.177], [7.323, 1.287, 8.658], [10.026, 3.853, 7.488], [3.101, 0.407, 6.591], [5.366, 3.873, 5.471], [6.121, 4.286, 11.014], [0.922, 7.451, 7.24], [10.18, 2.156, 11.632], [7.035, 5.162, 12.016], [9.201, 5.213, 7.888], [1.578, 2.648, 9.634], [5.4, 5.267, 9.927], [3.167, 1.871, 7.339], [7.318, 8.254, 6.005], [9.652, 2.429, 23.4], [8.297, 9.433, 24.861], [3.046, 5.929, 24.871], [8.296, 5.928, 24.862], [9.664, 5.928, 23.394], [6.995, 4.176, 24.5], [9.664, 9.43, 23.392], [8.188, 10.209, 14.025], [5.215, 1.434, 13.463], [9.546, 0.803, 19.352], [1.75, 7.678, 24.501], [7.001, 7.679, 24.492], [1.727, 6.015, 20.84], [8.238, 0.693, 22.91], [5.847, 2.431, 24.929], [3.1, 0.41, 17.339], [5.55, 5.804, 19.589], [2.988, 4.171, 22.92], [4.039, 0.97, 19.098], [1.742, 0.681, 24.508], [6.693, 4.008, 19.042], [3.94, 9.524, 21.281], [2.119, 5.767, 16.306], [9.369, 2.366, 21.285], [6.009, 6.048, 16.196], [0.594, 2.429, 24.93], [5.517, 4.176, 23.116], [3.235, 4.142, 17.297], [2.62, 4.308, 20.888], [4.412, 5.929, 23.398], [0.268, 4.176, 23.118], [5.856, 5.934, 24.92], [9.398, 9.574, 21.239], [3.999, 4.126, 19.366], [3.0, 7.681, 22.916], [5.516, 0.683, 23.116], [4.4, 2.43, 23.407], [1.595, 2.522, 20.719], [2.835, 0.705, 20.748], [4.958, 2.889, 17.293], [5.857, 9.427, 24.922], [4.323, 5.842, 17.658], [5.527, 7.68, 23.104], [1.482, 3.811, 18.276], [6.995, 0.682, 24.499], [2.077, 9.294, 16.639], [4.411, 9.431, 23.4], [10.47, 2.643, 19.451], [3.038, 2.432, 24.889], [3.049, 7.66, 20.803], [8.239, 4.17, 22.912], [7.352, 2.783, 17.293], [0.605, 5.932, 24.925], [2.025, 7.845, 18.92], [3.046, 9.432, 24.872], [2.781, 2.203, 16.145], [0.268, 0.683, 23.117], [2.987, 0.693, 22.921], [5.361, 2.425, 19.583], [6.996, 5.793, 20.884], [1.743, 4.176, 24.507], [8.288, 2.431, 24.88], [7.175, 4.538, 16.366], [0.279, 7.68, 23.107], [6.841, 9.535, 16.634], [8.252, 7.681, 22.907], [8.046, 0.652, 20.732], [7.938, 4.05, 20.819], [9.293, 2.955, 17.656], [0.604, 9.426, 24.923], [6.578, 6.938, 17.993], [4.217, 5.862, 21.269], [4.286, 7.372, 15.602], [4.603, 8.754, 11.025], [1.64, 0.472, 18.857], [9.401, 8.825, 18.319], [9.504, 5.67, 15.085], [6.348, 10.299, 14.872], [3.052, 7.621, 17.179], [1.168, 1.665, 14.468], [0.804, 1.604, 10.596], [10.109, 6.21, 17.786], [2.282, 0.18, 13.721], [4.382, 4.569, 15.265], [9.609, 4.385, 19.866], [2.028, 5.432, 12.649], [4.702, 2.511, 15.191], [0.127, 9.342, 19.521], [1.472, 9.432, 20.933], [3.187, 6.335, 13.93], [6.714, 1.865, 15.572], [7.164, 7.005, 14.922], [4.318, 9.291, 17.729], [6.855, 9.653, 20.154], [4.116, 2.331, 21.285], [6.185, 8.898, 18.525], [2.305, 8.039, 13.658], [10.446, 0.277, 15.374], [6.863, 1.364, 18.673], [10.404, 4.804, 16.738]]}, "structure_after_r2SCAN": {"cell_angstrom": [10.5, 10.5, 30.0], "elements": "O Si O O O O Si O O O Si O O O Si O O Si O Si O Si O O O Si O Si Si O Si Si O O O O Si O O O O O Si O O O O O Si Si Si Si O O O O O O O O Si O O Si Si Si O O Si O Si O Hf O O O Hf Hf Hf O O O Hf Hf O O O Hf Hf O O Hf O O O O Hf O O Hf Hf Hf O O O O O O Hf O Hf O O O O O Hf O Hf Hf O Hf O Hf O O O O O O Hf O Hf O O O O O Hf Hf O O O O O O O O O U U Zr O O O O O O Zr U O Zr O O O O O Zr O O O U", "tags": "1010111101100101101110101000101111011100001000010010101001000001011011002222222111221221121211111221122211222111212121212121212122112212121112111111111111111111111111111111", "positions_angstrom": [[0.125, 3.464, 12.078], [9.276, 6.598, 8.787], [2.106, 9.375, 11.335], [2.996, 5.014, 5.07], [8.7, 1.641, 11.022], [9.275, 8.005, 15.17], [1.753, 3.688, 12.279], [0.099, 3.062, 15.631], [1.563, 6.036, 6.801], [8.789, 6.22, 10.277], [1.726, 9.2, 12.932], [9.256, 2.443, 7.355], [2.486, 1.594, 8.794], [10.236, 1.17, 13.024], [8.118, 1.306, 7.244], [6.242, 0.993, 11.012], [4.994, 3.255, 11.724], [5.619, 5.34, 8.341], [7.065, 3.346, 10.182], [3.451, 9.85, 10.537], [6.338, 1.748, 20.984], [3.418, 9.474, 7.324], [0.117, 9.016, 13.152], [8.483, 7.932, 8.269], [3.694, 0.88, 11.08], [4.455, 5.193, 5.773], [5.246, 6.572, 5.411], [1.819, 4.564, 6.137], [9.649, 9.392, 14.415], [4.248, 5.209, 7.431], [4.951, 1.608, 11.751], [7.93, 6.426, 11.626], [2.354, 2.687, 13.457], [8.827, 6.731, 12.912], [0.328, 7.123, 8.733], [4.744, 6.568, 12.372], [8.636, 6.663, 14.525], [2.314, 3.454, 10.751], [0.644, 3.569, 8.642], [4.739, 2.2, 7.487], [10.146, 8.079, 6.359], [4.772, 8.794, 6.748], [5.476, 7.955, 12.001], [6.522, 4.073, 7.822], [7.016, 1.912, 6.21], [3.622, 9.763, 8.927], [6.17, 6.789, 7.869], [4.44, 0.103, 15.63], [5.922, 2.996, 6.731], [5.887, 7.631, 6.495], [7.369, 1.78, 10.179], [8.675, 8.676, 6.843], [3.933, 6.947, 19.262], [8.685, 10.321, 6.892], [6.925, 7.672, 11.375], [0.257, 4.085, 6.034], [2.465, 3.141, 6.659], [5.597, 8.773, 13.419], [2.119, 8.528, 7.177], [7.323, 1.287, 8.658], [10.026, 3.853, 7.488], [3.101, 0.407, 6.591], [5.366, 3.873, 5.471], [6.059, 4.27, 11.01], [0.922, 7.451, 7.24], [10.126, 1.952, 11.645], [7.018, 5.117, 11.988], [9.201, 5.213, 7.888], [1.51, 2.58, 9.627], [5.356, 5.254, 9.918], [3.167, 1.871, 7.339], [7.318, 8.254, 6.005], [9.179, 1.819, 23.287], [7.824, 8.822, 24.748], [2.573, 5.318, 24.758], [7.823, 5.318, 24.749], [9.191, 5.317, 23.281], [6.522, 3.566, 24.387], [9.191, 8.82, 23.279], [8.155, 9.996, 13.957], [5.068, 1.224, 13.331], [9.163, 0.214, 19.271], [1.277, 7.068, 24.388], [6.528, 7.069, 24.379], [1.244, 5.36, 20.771], [7.765, 0.082, 22.797], [5.374, 1.82, 24.816], [2.928, -0.2, 17.119], [5.124, 5.287, 19.508], [2.515, 3.561, 22.806], [3.55, 0.562, 18.886], [1.269, 0.07, 24.395], [6.251, 3.456, 18.982], [3.47, 8.897, 21.123], [1.782, 5.181, 16.659], [8.89, 1.783, 21.172], [5.898, 5.491, 16.118], [0.121, 1.819, 24.817], [5.044, 3.566, 23.003], [2.788, 3.544, 17.404], [2.156, 3.659, 20.769], [3.939, 5.319, 23.285], [-0.205, 3.566, 23.004], [5.383, 5.324, 24.807], [8.938, 8.961, 21.08], [3.635, 3.551, 19.323], [2.528, 7.071, 22.803], [5.043, 0.073, 23.003], [3.927, 1.82, 23.294], [1.145, 1.827, 20.712], [2.403, 0.06, 20.608], [4.713, 2.564, 17.032], [5.384, 8.817, 24.809], [4.171, 5.123, 17.499], [5.054, 7.07, 22.991], [1.11, 3.24, 18.492], [6.522, 0.071, 24.386], [1.996, 8.59, 16.524], [3.938, 8.82, 23.287], [10.044, 2.102, 19.433], [2.565, 1.822, 24.776], [2.467, 7.032, 20.697], [7.766, 3.56, 22.799], [7.011, 2.342, 17.255], [0.132, 5.322, 24.812], [1.513, 7.224, 18.764], [2.573, 8.822, 24.759], [2.5, 1.813, 16.143], [-0.205, 0.073, 23.004], [2.514, 0.082, 22.808], [4.962, 1.85, 19.518], [6.574, 5.249, 20.794], [1.27, 3.566, 24.394], [7.816, 1.82, 24.766], [7.322, 4.207, 16.532], [-0.194, 7.069, 22.994], [6.808, 9.365, 16.405], [7.779, 7.071, 22.794], [7.603, 0.071, 20.673], [7.485, 3.499, 20.736], [8.96, 2.368, 17.641], [0.131, 8.816, 24.81], [6.185, 6.544, 17.939], [3.764, 5.297, 21.156], [4.147, 6.847, 15.62], [4.654, 8.882, 11.012], [1.269, -0.293, 18.678], [8.621, 8.325, 18.367], [9.484, 5.402, 15.05], [6.257, 10.2, 14.702], [2.95, 7.012, 17.31], [0.959, 1.381, 14.541], [0.609, 1.512, 10.438], [9.567, 5.786, 17.809], [2.206, -0.044, 13.844], [4.597, 4.283, 14.84], [9.175, 3.855, 19.825], [2.083, 5.162, 12.788], [4.328, 2.292, 14.976], [-0.362, 8.82, 19.337], [0.98, 8.807, 20.801], [3.405, 6.209, 13.719], [6.529, 1.675, 15.385], [7.061, 6.537, 14.929], [4.25, 8.847, 17.619], [6.345, 9.143, 20.057], [3.682, 1.695, 21.163], [6.254, 8.545, 18.216], [2.471, 7.875, 13.491], [10.361, -0.061, 15.428], [6.47, 0.824, 18.544], [9.938, 4.381, 16.797]]}, "run_times": ["melt and quench of 2 cells with the learned potential PET-MAD, 64 runs (172 atoms): 4,223 to 6,069 s each on 4 vCPUs (AMD EPYC).", "r²SCAN relaxation, 127 runs (172 atoms): 439 to 5,403 s each on 16 vCPUs (AMD EPYC, Intel Xeon).", "HSE06 single point, 4 runs (172 atoms): 706 to 1,193 s each on 16 vCPUs (AMD EPYC, Intel Xeon)."]}